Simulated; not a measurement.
{"formula": "SmCrO3", "space_group": "Pnma", "property": "sound speeds, the Debye temperature, and rough estimates of the thermal conductivity", "method": {"name": "Christoffel's equation for sound, starting from the crystal as relaxed in SCAN", "program": "VASP 6.6.1", "run_in": "SCAN", "by_quantity": ["Debye temperature, longitudinal speed of sound, transverse speed of sound: SCAN, from the elastic constants"], "in_general": "The elastic constants, from strained cells in the ground state's own method, give the speeds and the Debye temperature. Cahill's model gives the conductivity of a glass, and Slack's formula a rough one for the crystal, with no scattering calculated and the anharmonicity guessed from Poisson's ratio. In our test on 51 measured crystals, with r²SCAN's elastic constants, Slack's was typically off by a factor of 2.6, either way. The ground state's own program gives the stresses. Our own scripts fit the elastic constants to them, and apply the published formulas.", "caveats": ["Our PAW files hold the 4f electrons of Sm in the core, as those of a trivalent ion, so its 4f moments and levels are left out unless a method treats that shell by name."]}, "values": {"longitudinal_sound_speed_of_a_polycrystal_in_km/s": 6.82, "shear_sound_speed_of_a_polycrystal_in_km/s": 3.73, "Debye_mean_of_the_sound_speeds_in_km/s": 4.14, "highest_sound_speed_in_any_direction_in_km/s": 7.08, "lowest_sound_speed_in_any_direction_in_km/s": 3.06, "acoustic_impedance_of_a_polycrystal_in_MRayl": 50.5, "Debye_temperature_from_the_elastic_constants_in_K": 551, "least_lattice_thermal_conductivity_at_300_K_by_Cahill's_model_in_W/(m_K)": 1.28, "lattice_thermal_conductivity_at_300_K_by_Slack's_formula_in_W/(m_K)": 9.2}, "structure": {"cell": {"a": 5.504, "b": 7.633, "c": 5.341}, "sites": [["Sm", "4c", 0.0543, 0.25, 0.4868], ["Cr", "4a", 0, 0, 0], ["O", "4c", 0.4755, 0.25, 0.5904], ["O", "8d", 0.2054, 0.5476, 0.7034]], "relaxed_in": "SCAN", "starting_structure": "a calculated one from the Materials Project"}, "notes_on_the_results": {"notes": ["Sound, from the elastic constants by VASP's SCAN: in a polycrystal 6.82 km/s lengthwise and 3.73 in shear, from a bulk modulus of 207 GPa, a shear modulus of 103 GPa and a density of 7.41 g/cm³. Its acoustic impedance is 50.5 MRayl.", "The three waves' speeds in km/s are 6.32, 4.06 and 3.97 along a; 7.08, 3.97 and 3.64 along b; 6.71, 4.06 and 3.64 along c. Over all directions they range from 3.06 to 7.08.", "Debye temperature: 551 K, from a mean speed of 4.14 km/s, which is over the single crystal's directions and weights the slowest waves most.", "Cahill's model gives 1.28 W/(m K) at 300 K for the conductivity that its lattice would have as a glass, which is roughly the least that it could have.", "Slack's formula gives 9.2 W/(m K) at 300 K, for 20 atoms in the primitive cell and a Grüneisen parameter of 1.70, which is only guessed from Poisson's ratio, 0.29. No scattering of phonons was calculated."]}, "run_times": {"this_calculation": ["The learned potential PET-OMat, finite-difference Hessian to precondition DFT's relaxation, 7 runs (20 atoms): 9 to 10 s each on 4 vCPUs (Intel Xeon), summing to 69 s.", "VASP, SCAN relaxation in a fixed cell for the elastic constants, 7 runs (20 atoms, 90 k-points, spin-polarised): from 14 min (3 steps) to 25 min (4 steps) on 32 vCPUs, summing to 2.0 h.", "Together these used 65 vCPU-hours."]}}